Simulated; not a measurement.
{"material": "Ga0.75Sc0.25N with La on 2.08% of the cation sites, stress-free", "series": ["Wurtzites with 1 La on cation sites, in a cell of 48 formula units, stress-free: the host changes", "Ga0.75Sc0.25N with 1 X on cation sites, in a cell of 48 formula units, stress-free: the element X changes", "Ga0.75Sc0.25N with n La on cation sites, in a cell of 48 formula units, stress-free: the number n changes"], "method": "Plane-wave PAW DFT in our DFT code, with static nuclei, in a neutral periodic cell of 48 formula units, Ga35Sc12LaN48. Structures were searched with the learned potential PET-MAD, which also proposed the steps, and relaxed on r²SCAN+rVV10's forces at the k-point (¼, ¼, ¼). Values in r²SCAN, PBEsol and LDA are each relaxed again in that functional, on its own lattice, and HSE06's are single points on the r²SCAN+rVV10 structures. Energies, gaps and charges are taken on four k-points that include Γ, after a search for lower electronic states, which also tries spin in the main method, and in the others if the gap is narrow. A gap is between the last filled and the first empty level there, a defect's included. The smooth cutoff is centred at 570 eV, or 510 eV in HSE06. The cell's size and c/a are free, and it keeps its hexagonal shape. The cations are in one fixed quasi-random arrangement. Coordinations are Hoppe's effective ones, with their weighted bond lengths. The dopants' and vacancies' sites aren't searched again in the reversed state, so it can differ in energy. Uniform reversal is a climbing elastic band on which the columns of atoms along c are held in step. The atoms are otherwise free. A barrier is its top over the starting state. That top wasn't tested for a second unstable direction, so a lower way may lie beside it. The polarisation is half the charge that a reversal moves along c, by Berry phases. Those phases, and the images' and the reversed state's energies, are at (¼, ¼, ¼). The steepest slope is the field along c at which the band's own path would run downhill throughout. Nothing is relaxed in a field, so it only estimates the intrinsic coercive field. Real films switch by nuclei and moving walls, at lower fields. The free path holds no atoms, and its barrier depends on the cell's size. It was searched with PET-MAD, on which its way between the saddles rests. The other methods have only the saddle that is highest in the main one.", "known_errors": ["The checks against measurements give mean differences, for r²SCAN+rVV10 unless another method is named. Our marks were set beforehand. A value's is in brackets, and changes between compositions or stresses have to be within 50% of their size, with 80% going the right way.", "The polarisation, against the remanent one of AlScN, AlBN, AlYN, AlGdN, GaScN and ZnMgO films: 7% off on 15 values (mark 10%); the changes are 37% off; 6 of 6 go the right way. This met our marks.", "The steepest slope of a uniform reversal's energy against its polarisation, in stress-free cells, against alloy films' coercive fields: 4.0 times as large on 9 values (mark 50%). This missed our marks. In clamped AlScN it's 6 times. Films switch by nuclei and moving walls.", "That slope's relative changes, against those of coercive fields: the changes are 39% off; 12 of 14 go the right way. This met our marks.", "Barriers have no measured values. Other dopants weren't checked, nor the effects of vacancies.", "VASP's r²SCAN+rVV10 differs by 1% on 6 barriers (of 228 meV per formula unit on average).", "In undoped crystals, on 24 barriers (of 409 meV per formula unit on average), the differences from the RPA are 3% for r²SCAN+rVV10, 4% for r²SCAN, 8% for PBEsol, 4% for LDA and 2% for HSE06.", "The free path is searched twice, the second time harder, and the lower sound one is kept. ", "Our DFT code warns that the Berry phases' mesh is coarse, but 2×2×4 k-points changed 7 polarisations by 0.2% at most.", "Another quasi-random arrangement of the dopants changed 12 uniform barriers by 4% on average, and 19 meV per formula unit at most."], "starting_state": {"r²SCAN+rVV10": {"a_A": 3.282, "c_A": 5.214, "c_over_a": 1.588, "mean_u": 0.3839, "least_and_most_buckling_of_a_column_A": [0.44, 0.68], "volume_per_cation_site_A3": 24.32, "by_element": {"Ga": {"coordination": 4.0, "bond_A": 1.958, "bader_charge_e": 1.64}, "Sc": {"coordination": 4.0, "bond_A": 2.078, "bader_charge_e": 1.89}, "La": {"coordination": 4.0, "bond_A": 2.318, "bader_charge_e": 1.82}, "N": {"coordination": 3.9, "bond_A": 1.983, "bader_charge_e": -1.71}}}, "gap_eV": {"r²SCAN+rVV10": 2.72, "HSE06": 3.56}}, "uniform_reversal": {"by the layered hexagonal structure": {"motion": "Each buckled layer flattens, and buckles the other way.", "polarisation_uC_per_cm2": {"r²SCAN+rVV10": 120.0, "r²SCAN": 119.8, "PBEsol": 120.0, "LDA": 122.1}, "steepest_slope_as_a_field_there_and_back_MV_per_cm": {"r²SCAN+rVV10": [25.9, 25.7], "r²SCAN": [26.6, 26.9], "PBEsol": [23.9, 23.7], "LDA": [24.5, 24.3]}, "r²SCAN+rVV10": {"anions'_mean_travel_against_the_cations_A": 1.218, "effective_charge_of_an_anion_over_that_travel_e": -2.99, "images": {"charge_switched_uC_per_cm2": [0.0, 6.6, 16.2, 30.3, 51.8, 82.9, 121.2, 159.1, 189.6, 210.7, 224.6, 233.9, 240.0], "largest_force_left_eV_per_A": 0.04}}, "top": {"r²SCAN+rVV10": {"a_A": 3.435, "c_A": 4.591, "c_over_a": 1.336, "mean_u": 0.5014, "least_and_most_buckling_of_a_column_A": [-0.01, 0.0], "volume_per_cation_site_A3": 23.46, "by_element": {"Ga": {"coordination": 3.9, "bond_A": 1.989, "bader_charge_e": 1.67}, "Sc": {"coordination": 4.6, "bond_A": 2.118, "bader_charge_e": 1.9}, "La": {"coordination": 4.7, "bond_A": 2.329, "bader_charge_e": 1.79}, "N": {"coordination": 4.0, "bond_A": 2.021, "bader_charge_e": -1.73}}}, "gap_eV": {"r²SCAN+rVV10": 1.88, "HSE06": 2.64}}}}, "lowest_free_path_found": {"search": "PET-MAD relaxed 10 paths, towards 1 reversed state. The one that was kept, by its r²SCAN+rVV10 top, began as the route by the layered hexagonal structure, taken by single columns. It has 22 high summits in PET-MAD, of which r²SCAN+rVV10 refined 1.", "r²SCAN+rVV10": {"barrier_eV_per_cell": 4.62, "barrier_over_the_lowest_uniform_one": 0.36, "columns_at_the_top": {"under a fifth of the way": 10, "on their way": 1, "over four fifths of the way": 13}}, "top": {"r²SCAN+rVV10": {"a_A": 3.292, "c_A": 5.297, "c_over_a": 1.609, "mean_u": 0.5136, "least_and_most_buckling_of_a_column_A": [-0.72, 0.71], "volume_per_cation_site_A3": 24.86, "by_element": {"Ga": {"coordination": 3.9, "bond_A": 1.953, "bader_charge_e": 1.65}, "Sc": {"coordination": 4.0, "bond_A": 2.086, "bader_charge_e": 1.9}, "La": {"coordination": 3.9, "bond_A": 2.32, "bader_charge_e": 1.85}, "N": {"coordination": 3.8, "bond_A": 1.98, "bader_charge_e": -1.71}}}, "gap_eV": {"r²SCAN+rVV10": 2.4, "HSE06": 3.21}}}, "r²SCAN+rVV10_structure_at_the_top_by_the_layered_hexagonal_structure": {"cell_A": [[10.306, 0.0, 0.0], [0.0, 11.901, 0.0], [0.0, 0.0, 9.182]], "fractional_positions": {"Ga": "0.9970 0.0059 0.9682; 0.1617 0.2506 0.9650; 0.0013 0.1640 0.2235; 0.1706 0.4025 0.2200; 0.9960 0.0008 0.4730; 0.1610 0.2470 0.4753; 0.9939 0.1688 0.7181; 0.1598 0.4146 0.7187; 0.9973 0.4921 0.9623; 0.1658 0.9270 0.2194; 0.9954 0.4901 0.4789; 0.1664 0.7549 0.4784; 0.9951 0.6651 0.7203; 0.1615 0.9224 0.7200; 0.3341 0.1694 0.2201; 0.4972 0.4132 0.2224; 0.5058 0.2491 0.4755; 0.3314 0.4985 0.9664; 0.5040 0.7456 0.9660; 0.5019 0.9212 0.2182; 0.5047 0.7526 0.4740; 0.5051 0.9159 0.7229; 0.8368 0.2499 0.9702; 0.6663 0.1632 0.2195; 0.6692 0.0002 0.4733; 0.8312 0.2452 0.4720; 0.6715 0.1652 0.7253; 0.8329 0.4156 0.7200; 0.6686 0.5036 0.9747; 0.8323 0.7510 0.9645; 0.8335 0.9266 0.2234; 0.6692 0.4990 0.4671; 0.8302 0.7555 0.4779; 0.6751 0.6695 0.7179; 0.8357 0.9194 0.7194", "Sc": "0.1627 0.7562 0.9577; 0.3317 0.0004 0.9694; 0.5046 0.2542 0.9739; 0.3354 0.9987 0.4702; 0.3311 0.1717 0.7197; 0.5084 0.4202 0.7199; 0.3378 0.6693 0.2191; 0.3278 0.4930 0.4695; 0.3360 0.6686 0.7171; 0.6726 0.9961 0.9692; 0.8293 0.4034 0.2223; 0.6621 0.6721 0.2241", "La": "0.9999 0.6618 0.2256", "N": "0.0000 0.0025 0.2217; 0.1682 0.2414 0.2219; 0.9979 0.1641 0.4705; 0.1543 0.4079 0.4751; 0.9976 0.0053 0.7204; 0.1521 0.2525 0.7201; 0.9981 0.1696 0.9722; 0.1665 0.4158 0.9650; 0.0080 0.4704 0.2203; 0.1824 0.7703 0.2154; 0.0003 0.6631 0.4919; 0.1563 0.9165 0.4738; 0.9967 0.4970 0.7217; 0.1598 0.7572 0.7238; 0.9895 0.6587 0.9540; 0.1558 0.9273 0.9672; 0.3358 0.0060 0.2224; 0.5009 0.2480 0.2215; 0.3346 0.1756 0.4769; 0.5094 0.4123 0.4758; 0.3348 0.9942 0.7200; 0.5124 0.2472 0.7284; 0.3261 0.1741 0.9644; 0.5008 0.4276 0.9677; 0.3302 0.4878 0.2250; 0.4991 0.7632 0.2233; 0.3333 0.6734 0.4719; 0.5111 0.9145 0.4735; 0.3240 0.4949 0.7129; 0.5137 0.7526 0.7183; 0.3387 0.6627 0.9673; 0.5007 0.9057 0.9687; 0.6654 0.0023 0.2204; 0.8328 0.2338 0.2278; 0.6659 0.1635 0.4724; 0.8296 0.4126 0.4728; 0.6695 0.0009 0.7232; 0.8319 0.2506 0.7159; 0.6790 0.1692 0.9733; 0.8305 0.4135 0.9705; 0.6558 0.4954 0.2207; 0.8199 0.7710 0.2286; 0.6679 0.6647 0.4717; 0.8329 0.9205 0.4767; 0.6807 0.5086 0.7226; 0.8341 0.7554 0.7147; 0.6703 0.6678 0.9715; 0.8447 0.9118 0.9673"}}, "run_times": ["one route's r²SCAN+rVV10 relaxations and elastic bands in our DFT code, with starts and steps from PET-MAD (96 atoms): 445 s on 8 vCPUs (AMD EPYC).", "a search for paths with PET-MAD, and its r²SCAN+rVV10 saddles in our DFT code, 2 runs (96 atoms): 1,893 to 4,428 s each on 16 vCPUs (AMD EPYC).", "r²SCAN+rVV10 single points in our DFT code, with a search for lower electronic states and Bader charges (96 atoms): 692 s on 16 vCPUs (Intel Xeon).", "the phases, bands and saddle relaxed again in r²SCAN, in our DFT code, with steps from PET-MAD (96 atoms): 754 s on 8 vCPUs (Intel Xeon).", "r²SCAN single points in our DFT code, with a search for lower electronic states (96 atoms): 193 s on 16 vCPUs (AMD EPYC).", "the phases, bands and saddle relaxed again in PBEsol, in our DFT code, with steps from PET-MAD (96 atoms): 809 s on 8 vCPUs (AMD EPYC).", "PBEsol single points in our DFT code, with a search for lower electronic states (96 atoms): 104 s on 16 vCPUs (AMD EPYC).", "the phases, bands and saddle relaxed again in LDA, in our DFT code, with steps from PET-MAD (96 atoms): 585 s on 8 vCPUs (Intel Xeon).", "LDA single points in our DFT code, with a search for lower electronic states (96 atoms): 141 s on 16 vCPUs (Intel Xeon).", "HSE06 single points in our DFT code, with a search for lower electronic states (96 atoms): 3,521 s on 16 vCPUs (Intel Xeon).", "r²SCAN+rVV10 single points in our DFT code, with a search for lower electronic states and Berry phases (96 atoms): 430 s on 16 vCPUs (AMD EPYC).", "r²SCAN single points in our DFT code, with a search for lower electronic states and Berry phases (96 atoms): 1,100 s on 16 vCPUs (AMD EPYC).", "PBEsol single points in our DFT code, with a search for lower electronic states and Berry phases (96 atoms): 116 s on 16 vCPUs (AMD EPYC).", "LDA single points in our DFT code, with a search for lower electronic states and Berry phases (96 atoms): 315 s on 16 vCPUs (Intel Xeon)."]}